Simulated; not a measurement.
{"formula": "Na4WO5", "space_group": "P-1", "property": "orbital make-up of the electronic states", "method": {"name": "r²SCAN, with Löwdin's projections of the states", "program": "our DFT code", "known_error": "In our tests on 61 crystals, our DFT code and VASP agreed within 0.05 eV on a centre and 1 point on a share nine times in ten, but another choice of orbitals often changes a share by 10 to 60% of itself, and typically moves a centre by 0.1 eV, or by 0.3 for an early metal's d and 0.7 for a metal's p."}, "notes": ["Our DFT code projects the states on free atoms' orbitals, made orthogonal by Löwdin's method, and our own script averages over energy, so counts and shares are approximate.", "A shell's centre is the mean energy of the middle 80% of its filled states, over all its element's atoms, and its marks are the means around their 10% and 90% points. Its count includes its share of the bonds, so a formally empty shell has one too.", "What a shell has below the lowest energy that is counted, as in the 2s bands of N, O and F, is left out, so its count can be short.", "Energies are from the valence-band top, and states are counted down to −12 eV. A shell may have gaps between its marks, so its centre is a mean and needn't be a level. Weight in a distant band can pull a mark far out, and the centre too.", "The shares of the highest filled and the lowest empty state are means over any states that are degenerate with them. Those within 0.3 eV can differ, since a flatter band nearby can outweigh that state.", "The rest of the states lies in shells that aren't named, such as most elements' outer s, or in no orbital, as between the atoms. Most metals' empty p shells aren't projected on, so their neighbours' counts and shares take in part of that weight.", "These states are calculated without spin–orbit coupling, which would split W 5d.", "The remaining notes are on the crystal's structure and ground state.", "In a wide-gap oxide of Ti, V, Nb, Ta, Mo or W, the gap in r²SCAN is typically 0 to 15% below the measured edge of absorption, by our tests."], "structure": {"cell": {"a": 5.635, "b": 5.657, "c": 8.425, "alpha": 101.3, "beta": 109.23, "gamma": 102.13}, "sites": [["Na", "1a", 0, 0, 0], ["Na", "1g", 0, 0.5, 0.5], ["Na", "2i", 0.1947, 0.4873, 0.9042], ["Na", "2i", 0.1977, 0.0019, 0.3974], ["Na", "2i", 0.378, 0.49, 0.2918], ["W", "2i", 0.3974, 0.9978, 0.793], ["O", "2i", 0.0642, 0.7796, 0.7585], ["O", "2i", 0.2402, 0.2107, 0.6841], ["O", "2i", 0.2602, 0.7864, 0.1563], ["O", "2i", 0.4076, 0.7802, 0.5995], ["O", "2i", 0.4222, 0.1923, 0.0363]], "relaxed_in": "r²SCAN", "starting_structure": "a calculated one from the Materials Project"}, "values": {"filled_shells": {"W 5d": {"electrons_per_atom": 3.1, "centre_eV": -3.81, "lower_mark_eV": -4.5, "upper_mark_eV": -2.8}, "O 2p": {"electrons_per_atom": 5.1, "centre_eV": -1.77, "lower_mark_eV": -4.0, "upper_mark_eV": -0.3}}, "shares_within_0.3_eV_of_the_valence_band_top_percent": {"O 2p": 98, "the rest": 2}, "shares_within_0.3_eV_of_the_conduction_band_bottom_percent": {"W 5d": 65, "O 2p": 27, "the rest": 8}, "shares_of_the_highest_filled_state_percent": {"O 2p": 99, "the rest": 1}, "shares_of_the_lowest_empty_state_percent": {"W 5d": 67, "O 2p": 24, "the rest": 9}}, "ground_state": {"method": "r²SCAN", "program": "our DFT code", "energy_above_hull_meV_per_atom": 0, "magnetic_order": "none"}, "notes_on_the_results": {"notes": ["The remaining notes are on the crystal's structure and ground state.", "An estimate puts this formula's other structure higher. It rests on a stored DFT result in VASP's r²SCAN+rVV10, shifted by a fit to the scale of our DFT code's r²SCAN. Only the shift depends on a structure that a learned potential relaxed."]}, "run_times": {"this_property": ["Our DFT code, r²SCAN single point with density of states (20 atoms, 100 k-points, 968-point k-mesh for the density of states): 42 s on 16 vCPUs (AMD EPYC)."]}}